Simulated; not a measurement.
{"material": "amorphous Hf₇₀Si₁₆Zr₈Al₆ oxide", "family": "amorphous high-κ oxides", "design": {"base": "Hf", "second": "Si", "second_percent": 16, "third": "Al", "third_percent": 6, "fourth": "Zr", "fourth_percent": 8, "nitrogen": 0}, "nominal_atomic_percent": {"Al": 2.02, "Hf": 23.57, "O": 66.33, "Si": 5.39, "Zr": 2.69}, "method": "One cell of this glass, which learned potentials quenched from the melt and DFT then relaxed. One cell's values scatter about the glass's. Springs kept the hot anions from pairing. So fast a quench leaves more disorder than a real glass has, and the composition may really crystallise or unmix. VASP then calculated the cells in r²SCAN+rVV10 at one k-point, without spin. A cell counts as relaxed if no force is over 0.15 eV/Å. A learned potential proposes how the ions follow a strain or a field, and directions in which it slides are pinned. That can leave one cell's modulus a fifth too high. The moduli are Voigt's averages, an upper bound. Neighbours are counted within 1.32 times the cation's usual distance to its three nearest anions, and their means are over the cations. The mean bond length averages each kind of bond's median. The formation energy is from the elements' crystals and molecules, whose runs had their own cutoff and k-meshes, with no correction. The electrons' responses are plain r²SCAN's. The spectrum is of independent electrons on a finer mesh, with the empty bands raised by HSE06's shift. Tauc's line is fitted where α is 30,000 to 200,000 per cm, and no gap is given where it ends well below the cells' lowest transitions. The index is at 633 nm, from ε∞ in a finite field, with that spectrum's dispersion.", "check_against_measurements": {"summary": "Against measurements on dense films and bulk glasses of oxides and oxynitrides, this method's mean error, and its root-mean-square error in a change, were: density 1% low and 5% (45 cases); Young's modulus 18% low and 21% (29 cases); index 1% high and 3% (34 cases); dielectric constant κ 3% low and 37% (76 cases); Tauc gap 13% low and 23% (31 cases, and 1 with no value). Over amorphous materials of all sorts, they were 1% high and 2% for 50 bond lengths, and 1% high and 13% for 53 coordination numbers. No formation energy or thermal conductivity was compared.", "properties": {"density": {"bar": "met", "least_change_taken_as_resolved": "12%"}, "Young's modulus": {"bar": "missed, with an error in a change of 21% (23% among films), against a bar of 11% and 64% for predicting no change", "least_change_taken_as_resolved": "26%"}, "refractive index": {"bar": "missed, with an error in a change of 4.1% among films, against a bar of 3.5% and 19% for predicting no change", "least_change_taken_as_resolved": "7%"}, "dielectric constant κ": {"bar": "missed, with an error in a change of 37% (45% among films), against a bar of 15% and 90% for predicting no change", "least_change_taken_as_resolved": "57%"}, "Tauc gap": {"bar": "missed, with an error in a change of 23%, against a bar of 9% and 39% for predicting no change", "least_change_taken_as_resolved": "26%"}, "mean bond length": {"bar": "missed, with an error in a change of 2.7% among films, against a bar of 2% and 22% for predicting no change", "least_change_taken_as_resolved": "4%"}, "mean coordination number": {"bar": "missed, with an error in a change of 13% (15% among films), against a bar of 10% and 69% for predicting no change", "least_change_taken_as_resolved": "17%"}}}, "atoms_in_the_cell": {"Al": 2, "Hf": 23, "O": 65, "Si": 5, "Zr": 3}, "density_g_per_cm3": 7.757, "youngs_modulus_gpa": 128.824, "mean_coordination": 5.788, "mean_bond_length_angstrom": 2.042, "formation_energy_ev_per_atom": -3.578, "bulk_modulus_gpa": 91.1, "shear_modulus_gpa": 50.946, "failures": [], "structure_from_the_learned_potential": {"cubic_cell_side_angstrom": 10.657, "positions_angstrom": {"Al": [[3.169, 6.438, 3.26], [2.425, 9.49, 2.015]], "Hf": [[8.884, 6.372, 4.884], [0.114, 8.907, 3.996], [6.85, 2.486, 5.844], [6.061, 3.912, 2.469], [9.014, 2.513, 0.275], [5.256, 7.972, 5.694], [5.513, 0.092, 3.119], [6.086, 3.944, 8.8], [9.384, 4.76, 7.74], [0.457, 5.42, 2.436], [10.624, 10.474, 9.991], [7.954, 9.873, 5.219], [2.157, 1.437, 4.064], [6.329, 9.092, 0.145], [1.355, 3.1, 8.992], [9.396, 2.843, 3.347], [7.121, 0.719, 8.654], [3.803, 0.614, 6.552], [7.48, 7.426, 8.156], [3.61, 10.491, 10.201], [3.92, 6.988, 8.797], [0.7, 6.805, 9.533], [1.762, 6.3, 5.912]], "O": [[2.999, 2.527, 7.875], [4.403, 5.191, 9.666], [4.527, 8.475, 9.956], [5.573, 0.161, 9.887], [8.034, 5.992, 6.693], [7.378, 9.389, 8.949], [9.353, 6.641, 8.841], [0.053, 0.197, 7.905], [5.653, 1.212, 7.14], [4.074, 10.131, 1.658], [6.039, 9.261, 4.346], [2.585, 2.374, 2.395], [8.786, 0.844, 9.809], [5.485, 6.961, 7.56], [0.374, 1.84, 10.207], [10.433, 6.345, 0.656], [8.781, 2.723, 5.296], [4.008, 0.432, 4.422], [0.698, 5.055, 8.613], [2.856, 10.477, 8.357], [7.466, 7.522, 10.395], [6.96, 0.963, 4.34], [5.97, 8.114, 1.903], [1.243, 8.309, 5.577], [8.154, 0.677, 6.779], [6.959, 6.826, 4.169], [3.704, 6.905, 4.969], [2.137, 3.999, 10.51], [3.389, 2.632, 5.409], [1.744, 5.529, 4.079], [9.967, 10.546, 5.044], [7.095, 10.485, 1.528], [5.167, 2.012, 2.197], [9.181, 4.163, 9.86], [10.532, 3.015, 7.531], [4.908, 5.872, 2.841], [10.496, 5.69, 6.162], [7.804, 3.161, 1.857], [3.49, 1.748, 10.62], [0.422, 2.331, 4.423], [1.778, 9.925, 0.385], [9.28, 8.243, 5.385], [2.563, 6.57, 10.331], [7.119, 5.505, 9.182], [2.525, 5.485, 1.82], [8.778, 9.468, 3.22], [6.867, 2.521, 9.9], [7.158, 5.693, 1.793], [6.324, 3.7, 4.344], [10.25, 7.099, 3.297], [1.401, 10.39, 3.166], [7.657, 3.397, 7.539], [9.531, 9.526, 0.74], [9.468, 4.812, 3.687], [9.374, 1.155, 1.995], [7.058, 8.639, 6.555], [5.191, 3.776, 6.956], [1.766, 0.515, 6.011], [4.039, 9.289, 6.494], [10.401, 3.641, 1.702], [0.429, 8.729, 9.004], [2.197, 7.403, 7.818], [4.365, 3.987, 1.097], [2.314, 7.952, 2.766], [2.87, 4.961, 6.9]], "Si": [[3.198, 5.091, 0.333], [3.792, 2.451, 1.361], [6.265, 6.78, 2.698], [8.701, 10.324, 1.87], [3.593, 3.556, 6.715]], "Zr": [[10.192, 1.437, 6.27], [1.423, 9.44, 7.28], [8.468, 5.882, 0.142]]}}, "structure_relaxed_by_dft": {"cubic_cell_side_angstrom": 10.631, "positions_angstrom": {"Al": [[3.153, 6.422, 3.297], [2.379, 9.461, 2.002]], "Hf": [[8.805, 6.354, 4.918], [0.089, 8.886, 3.997], [6.921, 2.433, 5.816], [6.142, 3.993, 2.268], [9.451, 2.57, 0.351], [5.247, 7.94, 5.769], [5.478, 0.074, 3.12], [5.913, 3.956, 8.591], [9.382, 4.626, 7.682], [0.453, 5.436, 2.479], [10.574, 10.405, 9.931], [7.922, 9.835, 5.275], [2.08, 1.455, 4.023], [6.321, 9.007, 0.154], [1.549, 3.079, 8.9], [9.195, 2.91, 3.505], [7.085, 0.794, 8.684], [3.802, 0.609, 6.524], [7.483, 7.352, 8.216], [3.593, 10.46, 10.182], [3.868, 6.968, 8.809], [0.628, 6.7, 9.526], [1.716, 6.269, 5.973]], "O": [[3.23, 2.603, 7.757], [4.321, 5.15, 9.623], [4.474, 8.422, 9.999], [5.554, 0.04, 9.835], [7.972, 5.877, 6.705], [7.476, 9.362, 9.028], [9.318, 6.511, 8.804], [10.629, 0.101, 7.877], [5.67, 1.155, 7.015], [4.006, 10.168, 1.687], [5.97, 9.322, 4.473], [2.613, 2.303, 2.345], [8.76, 1.028, 9.831], [5.476, 6.885, 7.619], [0.573, 1.751, 10.124], [10.34, 6.201, 0.666], [8.882, 2.868, 5.515], [3.978, 0.491, 4.429], [0.834, 5.043, 8.445], [2.798, 10.547, 8.357], [7.37, 7.37, 10.397], [7.04, 0.953, 4.308], [5.852, 8.173, 2.025], [1.222, 8.262, 5.575], [8.14, 0.708, 6.757], [6.811, 6.888, 4.328], [3.711, 6.924, 4.969], [2.03, 4.012, 10.52], [3.23, 2.77, 5.224], [1.732, 5.532, 4.123], [9.939, 10.497, 5.052], [6.999, 10.443, 1.538], [5.236, 2.038, 2.175], [9.361, 4.075, 9.732], [0.035, 2.931, 7.551], [4.911, 5.8, 2.882], [10.428, 5.644, 6.112], [7.795, 3.627, 1.183], [3.502, 1.764, 10.548], [0.312, 2.291, 4.373], [1.75, 9.863, 0.365], [9.237, 8.206, 5.407], [2.508, 6.552, 10.33], [7.115, 5.341, 9.201], [2.515, 5.476, 1.856], [8.706, 9.468, 3.249], [6.246, 2.433, 9.637], [7.199, 5.856, 1.956], [6.954, 3.523, 3.973], [10.187, 7.098, 3.303], [1.347, 10.36, 3.144], [7.629, 3.255, 7.605], [9.497, 9.659, 0.811], [9.407, 4.857, 3.651], [9.079, 1.315, 2.102], [7.048, 8.598, 6.639], [5.303, 3.757, 6.553], [1.749, 0.564, 6.007], [3.951, 9.252, 6.558], [10.464, 3.555, 1.867], [0.414, 8.639, 9.008], [2.181, 7.395, 7.805], [4.332, 3.996, 1.09], [2.285, 7.926, 2.771], [3.041, 5.035, 6.87]], "Si": [[3.139, 5.076, 0.354], [3.842, 2.429, 1.338], [6.198, 6.835, 2.812], [8.59, 10.384, 1.932], [3.667, 3.616, 6.498]], "Zr": [[10.204, 1.396, 6.286], [1.443, 9.385, 7.278], [8.351, 5.632, 0.185]]}}, "run_times": ["melt and quench on the learned potential PET-MAD-S 1.6 (with VASP's single points, to correct its pressure), 6 runs (98 to 101 atoms): 6,373 to 6,859 s each on 4 vCPUs (AMD EPYC).", "r²SCAN+rVV10 relaxation in VASP, 6 runs (98 to 101 atoms): 272 to 1,743 s each on 16 vCPUs (AMD EPYC, Intel Xeon).", "r²SCAN response to a field in VASP, 4 runs (98 to 101 atoms): 800 to 1,849 s each on 16 vCPUs (AMD EPYC, Intel Xeon).", "r²SCAN+rVV10 force constants in VASP, 4 runs (98 to 101 atoms): 730 to 1,107 s each on 16 vCPUs (AMD EPYC, Intel Xeon).", "r²SCAN+rVV10 elastic constants in VASP, 6 runs (98 to 101 atoms): 823 to 1,666 s each on 16 vCPUs (AMD EPYC, Intel Xeon).", "HSE06 levels in VASP, 4 runs (98 to 101 atoms): 172 to 268 s each on 16 vCPUs (AMD EPYC).", "r²SCAN optical spectrum in VASP, 4 runs (98 to 101 atoms): 778 to 854 s each on 16 vCPUs (AMD EPYC)."]}